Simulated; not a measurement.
{"formula": "TiVRh", "space_group": "Cmmm", "property": "orbital make-up of the electronic states", "method": {"name": "r²SCAN, with Löwdin's projections of the states", "program": "our DFT code", "known_error": "In our tests on 61 crystals, our DFT code and VASP agreed within 0.05 eV on a centre and 1 point on a share nine times in ten, but another choice of orbitals often changes a share by 10 to 60% of itself, and typically moves a centre by 0.1 eV, or by 0.3 for an early metal's d and 0.7 for a metal's p."}, "notes": ["Our DFT code projects the states on free atoms' orbitals, made orthogonal by Löwdin's method, and our own script averages over energy, so counts and shares are approximate.", "A shell's centre is the mean energy of the middle 80% of its filled states, over all its element's atoms, and its marks are the means around their 10% and 90% points. Its count includes its share of the bonds, so a formally empty shell has one too.", "Energies are from the Fermi level, and states are counted down to −12 eV, or −17 for Ti 3d and V 3d. A shell may have gaps between its marks, so its centre is a mean and needn't be a level. Weight in a distant band can pull a mark far out, and the centre too.", "Densities of states are of both spins, and are converged to about 5%, except beside narrow peaks and in dips. Those at the Fermi level are averaged over about 0.1 eV, so beside a steep edge they take in its tail.", "The rest of the states lies in shells that aren't named, such as most elements' outer s, or in no orbital, as between the atoms. Most metals' empty p shells aren't projected on, so their neighbours' counts and shares take in part of that weight."], "caution": "The crystal's structure or ground state is in some doubt; see the notes after the results.", "structure": {"cell": {"a": 4.202, "b": 13.239, "c": 3.102}, "sites": [["Ti", "4i", 0, 0.3375, 0], ["V", "2a", 0, 0, 0], ["V", "2c", 0.5, 0, 0.5], ["Rh", "4j", 0, 0.1689, 0.5]], "relaxed_in": "r²SCAN", "starting_structure": "a calculated one from the Alexandria database"}, "values": {"filled_shells": {"Ti 3d": {"electrons_per_atom": 2.8, "centre_eV": -2.46, "lower_mark_eV": -4.7, "upper_mark_eV": -0.5}, "V 3d": {"electrons_per_atom": 3.9, "centre_eV": -1.56, "lower_mark_eV": -3.6, "upper_mark_eV": -0.5}, "Rh 4d": {"electrons_per_atom": 8.3, "centre_eV": -3.6, "lower_mark_eV": -4.8, "upper_mark_eV": -2.0}}, "states_at_the_fermi_level_per_eV_per_atom": 0.53, "mean_states_per_eV_per_atom_in_ranges_from_the_fermi_level": {"−1.5 to 0 eV": 0.92, "−0.3 to 0 eV": 0.6, "0 to 0.3 eV": 0.68, "0 to 1.5 eV": 1.28}, "shares_at_the_fermi_level_percent": {"V 3d": 36, "Ti 3d": 27, "Rh 4d": 22, "the rest": 15}, "states_at_the_fermi_level_per_eV_per_atom_of_its_element": {"Ti 3d": 0.43, "V 3d": 0.57, "Rh 4d": 0.35}}, "ground_state": {"method": "r²SCAN", "program": "our DFT code", "energy_above_hull_meV_per_atom": 16, "magnetic_order": "antiferromagnetic"}, "notes_on_the_results": {"notes": ["Within 1.5 eV of the Fermi level the density of states, per eV and atom and averaged over about 0.1 eV, is highest (1.66) at +1.25 eV. Within 1.5 eV of the Fermi level it is lowest (0.53) at −0.05 eV.", "The remaining notes are on the crystal's structure and ground state.", "Only some starts reach its moments, and DFT often gives such a metal moments that the real one lacks, so this one's may not be real."]}, "run_times": {"this_property": ["Our DFT code, r²SCAN single point with density of states (12 atoms, 297 k-points, 1,680-point k-mesh for the density of states, spin-polarised): 51 s on 16 vCPUs (AMD EPYC)."]}}